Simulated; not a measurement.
{"formula": "C14H12Br2HgN2O4", "space_group": "C2/c", "property": "refractive index and optical absorption", "method": {"name": "r²SCAN+rVV10 by independent particles, moved to HSE06's gap, without excitons, local fields, phonons or spin–orbit coupling", "program": "dft", "known_error": "In our tests on 54 crystals with direct gaps over 1.2 eV, it missed the refractive index measured below the gap by 3% on average, while Abbe numbers were about a quarter too high, and absorption near the edge was often only half the measured."}, "notes": ["Local fields would lower the index and the absorption most for light polarised perpendicular to its chains. If p, d or f levels of Hg form a band edge, spin–orbit coupling mixes them, which can brighten a weak or forbidden transition, though not one that parity forbids, and can shrink the spread between polarisations.", "Coordinates of k are in the reciprocal axes of the conventional cell.", "The remaining notes are on the crystal's structure and ground state.", "The gap in r²SCAN+rVV10 is typically 20 to 30% too narrow, by our tests."], "caution": "Some of these results are doubtful; see the notes after them.", "values": {"refractive_index_at_long_wavelengths": 1.8, "electronic_permittivity": 3.23, "refractive_index_at_589_nm": 1.84, "refractive_index_at_589_nm_by_polarisation": {"at 24° from a": 1.73, "along b": 1.76, "at 39° from c": 2.02}, "birefringence_at_long_wavelengths": 0.255, "birefringence_at_589_nm": 0.286, "abbe_number": 24, "onset_of_direct_absorption_at_1_per_μm_eV": 4.45, "onset_above_band_gap_eV": 0.1, "onset_of_direct_absorption_at_10_per_μm_eV": 4.62, "direct_absorption_at_589_nm_per_μm": 0, "efficiency_of_an_ideal_solar_cell_0.5_μm_thick_by_direct_absorption_percent": 0.0}, "structure": {"cell": {"a": 22.808, "b": 4.679, "c": 15.395, "beta": 104.53}, "sites": [["N", "8f", 0.072, 0.2194, 0.2065], ["H", "8f", 0.0234, 0.2018, 0.0744], ["H", "8f", 0.0883, 0.1772, 0.5324], ["H", "8f", 0.1255, 0.2166, 0.3361], ["H", "8f", 0.1757, 0.3683, 0.6531], ["H", "8f", 0.1994, 0.2435, 0.0494], ["H", "8f", 0.2169, 0.462, 0.486], ["Hg", "4e", 0, 0.5368, 0.25], ["C", "8f", 0.0619, 0.114, 0.1233], ["C", "8f", 0.0983, 0.0962, 0.6004], ["C", "8f", 0.1191, 0.1241, 0.2698], ["C", "8f", 0.1463, 0.2015, 0.6665], ["C", "8f", 0.1573, 0.0878, 0.7527], ["C", "8f", 0.2071, 0.2055, 0.8243], ["C", "8f", 0.2351, 0.352, 0.0264], ["O", "8f", 0.2195, 0.0402, 0.8984], ["O", "8f", 0.2331, 0.4268, 0.8178], ["Br", "8f", 0.0645, 0.3445, 0.9045]], "relaxed_in": "r²SCAN+rVV10", "starting_structure": "a measured one from the Crystallography Open Database"}, "ground_state": {"method": "r²SCAN+rVV10", "program": "dft", "energy_above_hull_meV_per_atom": 248, "magnetic_order": "none"}, "notes_on_the_results": {"notes": ["Every transition is moved up by 0.92 eV, which makes the least direct gap 4.39 eV, as in HSE06. The band gap in HSE06 is 4.35 eV, and without phonons nothing is absorbed between the two.", "The transition across r²SCAN+rVV10's least direct gap, at a point near k = (0.67, 0, 0.22), is weak: its Kane energy 2|p|²/m is 0.15 eV, as a mean over polarisations. That is summed over the 2 transitions within about 0.03 eV of the lowest. The first transition at that point whose mean Kane energy is 1 eV or more lies 0.94 eV higher.", "Some polarisation reaches 1 per μm at 4.41 eV, and at 4.58 eV all of them do, a spread of 0.17 eV. The first polarisation lies along b and the last at 24° from c, 90° apart.", "Up to 11 eV, the mean ε₂, smoothed by 0.1 eV, has 5 peaks, of which the lowest in energy and the most prominent are 2.2 at 4.8 eV, 3.8 at 5.6 eV, 4.7 at 6.4 eV and 2.3 at 8.8 eV.", "Spin–orbit coupling, which is left out, narrows the least direct gap by 0.10 eV, and may move the onsets by as much.", "The onsets share the error of HSE06's gap. In our tests on crystals other than halides to which it gave 4 to 6 eV, HSE06 missed 14 measured band gaps by 0.4 eV on average, nearly always too narrow, and 28 edges of absorption by as much, either way."]}, "run_times": {"this_property": ["HSE06 single point with band energies (70 atoms, 10 k-points, bands at 7 k-points): 47 s on 32 vCPUs (AMD EPYC).", "r²SCAN+rVV10 single point with independent-particle optics (70 atoms, 24 k-points, 12-point k-mesh for the optics, 319 bands, k·p interpolation between the k-points): 58 s on 16 vCPUs (AMD EPYC).", "r²SCAN+rVV10 single point with independent-particle optics (70 atoms, 24 k-points, 1 k-point for the optics, 102 empty bands): 39 s on 16 vCPUs (AMD EPYC).", "Together these used 51 vCPU-minutes."]}}